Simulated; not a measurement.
{"formula": "Mn3Cr3Sn2O16", "space_group": "Cm", "property": "orbital make-up of the electronic states", "method": {"name": "r²SCAN+U (U = 1.7 eV on Mn and 1 eV on Cr), with Löwdin's projections of the states", "program": "our DFT code", "known_error": "In our tests on eleven compounds of Cr to Ni, VASP's U, which acts on other orbitals than our DFT code's, gave the d states 1 to 9 points more of the valence edge, in one made the lowest empty state another band's, and moved the d states' centre up by up to 0.4 eV and the anion's p down by up to 0.6 in the five where those were compared, while another choice of orbitals often changes a share by 10 to 60% of itself."}, "notes": ["Our DFT code projects the states on free atoms' orbitals, made orthogonal by Löwdin's method, and our own script averages over energy, so counts and shares are approximate.", "A shell's centre is the mean energy of the middle 80% of its filled states, over all its element's atoms, and its marks are the means around their 10% and 90% points. Its count includes its share of the bonds, so a formally empty shell has one too.", "What a shell has below the lowest energy that is counted, as in the 2s bands of N, O and F, is left out, so its count can be short.", "Energies are from the valence-band top, and states are counted down to −12 eV, or −17 for Sn 5s. A shell may have gaps between its marks, so its centre is a mean and needn't be a level. Weight in a distant band can pull a mark far out, and the centre too.", "The U lowers the filled states of the shell that it acts on and raises the empty ones, so these figures depend on its size.", "The shares of the highest filled and the lowest empty state are means over any states that are degenerate with them. Those within 0.3 eV can differ, since a flatter band nearby can outweigh that state.", "The rest of the states lies in shells that aren't named, such as most elements' outer s, or in no orbital, as between the atoms. Most metals' empty p shells aren't projected on, so their neighbours' counts and shares take in part of that weight.", "These states are calculated without spin–orbit coupling, which would split Sn 5p.", "The remaining notes are on the crystal's structure and ground state.", "In our tests on oxides, the gap in r²SCAN with a U missed measured ones by 0.5 eV on average, and was about as often too wide as too narrow.", "r²SCAN+U can choose the wrong magnetic order, or give one to a crystal that really has none."], "caution": "The crystal's structure or ground state is in some doubt; see the notes after the results.", "structure": {"cell": {"a": 9.97, "b": 5.731, "c": 9.358, "beta": 90.04}, "sites": [["Mn", "2a", 0, 0, 0], ["Mn", "4b", 0.0874, 0.2524, 0.4991], ["Cr", "2a", 0.3371, 0, 0.4922], ["Cr", "4b", 0.2513, 0.2499, 0.9949], ["Sn", "2a", 0.5048, 0, 0.7735], ["Sn", "2a", 0.8427, 0, 0.2755], ["O", "2a", 0.0142, 0, 0.3901], ["O", "2a", 0.1659, 0, 0.0985], ["O", "2a", 0.1691, 0, 0.5979], ["O", "2a", 0.3372, 0, 0.898], ["O", "2a", 0.5104, 0, 0.3921], ["O", "2a", 0.6546, 0, 0.6146], ["O", "2a", 0.695, 0, 0.1126], ["O", "2a", 0.8412, 0, 0.8904], ["O", "4b", 0.0919, 0.2437, 0.892], ["O", "4b", 0.2557, 0.2422, 0.3938], ["O", "4b", 0.4121, 0.2774, 0.1145], ["O", "4b", 0.432, 0.2219, 0.6127]], "relaxed_in": "r²SCAN+U (U = 1.7 eV on Mn and 1 eV on Cr)", "starting_structure": "a calculated one from the Alexandria database"}, "values": {"filled_shells": {"Mn 3d": {"electrons_per_atom": 4.8, "centre_eV": -4.42, "lower_mark_eV": -6.4, "upper_mark_eV": -1.9}, "Cr 3d": {"electrons_per_atom": 3.9, "centre_eV": -3.28, "lower_mark_eV": -5.9, "upper_mark_eV": -0.7}, "Sn 5s": {"electrons_per_atom": 0.6, "centre_eV": -7.25, "lower_mark_eV": -8.1, "upper_mark_eV": -3.5}, "Sn 5p": {"electrons_per_atom": 0.8, "centre_eV": -5.03, "lower_mark_eV": -6.5, "upper_mark_eV": -2.4}, "O 2p": {"electrons_per_atom": 4.9, "centre_eV": -3.42, "lower_mark_eV": -5.9, "upper_mark_eV": -1.2}}, "shares_within_0.3_eV_of_the_valence_band_top_percent": {"O 2p": 53, "Cr 3d": 40, "Mn 3d": 3, "the rest": 4}, "shares_within_0.3_eV_of_the_conduction_band_bottom_percent": {"Cr 3d": 60, "O 2p": 35, "Sn 5p": 1, "Mn 3d": 1, "Sn 5s": 1, "the rest": 3}, "shares_of_the_highest_filled_state_percent": {"O 2p": 51, "Cr 3d": 44, "Mn 3d": 1, "the rest": 4}, "shares_of_the_lowest_empty_state_percent": {"Cr 3d": 61, "O 2p": 32, "Sn 5p": 2, "Mn 3d": 1, "Sn 5s": 1, "the rest": 3}, "other_spins_edge_below_the_valence_band_top_eV": 1.03, "other_spins_edge_above_the_conduction_band_bottom_eV": 1.55, "top_and_bottom_have_opposite_spins": false}, "ground_state": {"method": "r²SCAN+U", "program": "our DFT code", "energy_above_hull_meV_per_atom": 118, "magnetic_order": "ferromagnetic", "kind_of_order_is_decided_in_this_method": false}, "notes_on_the_results": {"notes": ["The remaining notes are on the crystal's structure and ground state.", "The magnetic order is undecided, since the lowest states are too close to rank with confidence.", "The electrons with a U may settle in several states, and this is the lowest that a search found in this cell."]}, "run_times": {"this_property": ["Our DFT code, r²SCAN+U single point with density of states (24 atoms, 108 k-points, 726-point k-mesh for the density of states, spin-polarised): 3.8 min on 16 vCPUs (AMD EPYC)."]}}